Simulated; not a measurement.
{"formula": "HfTiAs", "space_group": "P4/nmm", "property": "optical response and colour of a metal", "method": {"name": "r²SCAN", "program": "dft", "known_error": "In our tests on 21 metals, its reflectance near 633 nm missed the measured one by 4 percentage points in the median, but by 19 to 28 in copper, TiN and AuAl₂, and in an earlier test by 38 in VN."}, "notes": ["The spectrum is that of independent particles, without local fields or spin–orbit coupling. The free electrons' damping isn't calculated, but taken as 0.1 eV. The transitions between bands are smeared by 0.1 eV, and their lifetimes, which would smooth peaks and dips, are left out.", "A reflectance is a flat surface's at normal incidence, and the colour is that of its mirror reflection in daylight. They and ε are means over polarisations. The film is free-standing and has that mean ε, and the sunlight is AM1.5G. The sphere is far smaller than the wavelength, and a value for a range is a mean over photon energy.", "The lowest plasmon is taken as the first energy at which ε₁ rises through zero with an ε₂ under 2, or under 5 if that zero is sharp. The strongest peak of energy loss can lie far higher. Over 8 eV ε₁ often grazes zero, so the plasmon can be many eV wide, and another zero could have counted. Its energy hasn't been tested against measurement."], "caution": "The crystal's structure or ground state is in some doubt; see the notes after the results.", "values": {"unscreened_plasma_energy_of_free_electrons_eV": 3.9, "least_unscreened_plasma_energy_over_polarisations_eV": 2.55, "polarisation_of_plasmon_and_onset": "across c", "lowest_plasmon_eV": 19.57, "interband_onset_eV": null, "reflectance_percent": {"450 nm": 50, "550 nm": 48, "633 nm": 53, "650 nm": 54}, "permittivity_at_633_nm": {"ε1": 0.31, "ε2": 20}, "interband_ε2": {"0.5 eV": 47, "0.75 eV": 33, "1 eV": 25, "1.25 eV": 26, "1.5 eV": 23, "2 eV": 19, "3 eV": 14, "5 eV": 8.8}, "colour_CIELAB": {"L*": 75, "a*": 5, "b*": -1, "C*": 5}, "sunlight_absorbed_by_an_opaque_piece_percent": 45, "daylight_through_a_10_nm_film_percent": 26, "width_of_hyperbolic_range_eV": 0.0, "absorption_of_a_small_sphere_in_water_um2_per_um3": {"400 to 700 nm": 14, "700 to 1350 nm": 5.5}, "mean_interband_ε2_from_800_to_2500_nm": 29}, "structure": {"origin_choice": 2, "cell": {"a": 3.725, "c": 7.447}, "sites": [["Hf", "2c", 0.25, 0.25, 0.366], ["Ti", "2a", 0.75, 0.25, 0], ["As", "2c", 0.25, 0.25, 0.7445]], "relaxed_in": "r²SCAN", "starting_structure": "a calculated one from the Alexandria database"}, "ground_state": {"method": "r²SCAN", "program": "dft", "energy_above_hull_meV_per_atom": 8, "magnetic_order": "none"}, "notes_on_the_results": {"notes": ["The free electrons' plasma energy is 3.90 eV (4.4 across c and 2.5 along c). The plasmon is given for light polarised across c, where the crystal conducts best. That polarisation's ε₁ first rises through zero at 1.12 eV, but with an ε₂ of 23 that is too damped to count as a plasmon. The lowest zero that is sharp, or has little loss, is the plasmon at 19.57 eV.", "Up to 8 eV, the mean ε₂ of the transitions between bands has a local peak of 10 at 6.8 eV. For light polarised across c, the ε₂ of the transitions between bands is already over 1 at 0.3 eV, the lowest energy that is looked at, so no onset is given. A clear window, in which it stays under 1 just above the plasmon, is looked for only where the plasmon lies under 5 eV.", "At 633 nm, by axis, ε is 0.98 + 19i across c and −1.0 + 22i along c. Depending on the polarisation, it reflects 52% across c and 56% along c, a contrast of 4 points.", "The absorption of a small sphere of it in water has no strong, clear peak between 0.5 and 5 eV, but rises to 51 μm² per μm³ by 5 eV. The sphere's plasmon needs ε₁ near −3.5 and a small ε₂.", "From 0.39 eV to 1.12 eV, ε₁ is negative for one polarisation and positive for another, and that is the widest of several such stretches. But to count as hyperbolic it has to be larger in size than ε₂ in both, and no such range is 0.05 eV wide. Within that stretch it comes nearest at 0.97 eV, where ε is −7.6 + 25i across c and 10 + 33i along c.", "The remaining notes are on the crystal's structure and ground state.", "The crystal lies 8 meV per atom above another structure of this formula, one from OQMD in space group Pnma."]}, "run_times": {"this_property": ["r²SCAN single point with independent-particle optics (6 atoms, 512 k-points, 106 bands, k·p interpolation between the k-points): 93 s on 4 vCPUs (Intel Xeon)."]}}